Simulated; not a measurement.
{"formula": "Sr2CuAu3Ga4", "space_group": "P-4m2", "property": "plasma frequency and Fermi velocity", "method": {"name": "r²SCAN", "program": "The DFT code and BoltzTraP2 26.3.1", "known_error": "In our tests on 28 metals, its plasma frequencies missed the measured ones by 13% in the median and were mostly too high, most of all in the magnets Fe and FeSn, at 1.7 and 2.6 times the measured."}, "notes": ["BoltzTraP2 interpolated the bands from 654 irreducible k-points. The sums over the Fermi surface are at 300 K, without spin–orbit coupling. The plasma frequency is Drude's, unscreened. All electrons are taken to have one mean free path λ, which isn't calculated. Correlations that make electrons heavier are left out."], "structure": {"cell": {"a": 4.451, "c": 10.498}, "sites": [["Sr", "2g", 0, 0.5, 0.2472], ["Cu", "1a", 0, 0, 0], ["Au", "1b", 0.5, 0.5, 0], ["Au", "2g", 0, 0.5, 0.6334], ["Ga", "1c", 0.5, 0.5, 0.5], ["Ga", "1d", 0, 0, 0.5], ["Ga", "2g", 0, 0.5, 0.8817]], "relaxed_in": "r²SCAN", "starting_structure": "a calculated one from the Alexandria database"}, "values": {"plasma_frequency_eV": 5.15, "rms_fermi_velocity_1e5_m_per_s": 7.12, "resistivity_times_mean_free_path_1e-16_ohm_m2": 13.7, "lowest_plasma_frequency_eV": 3.99, "highest_plasma_frequency_eV": 5.64, "resistivity_times_mean_free_path_along_best_axis_1e-16_ohm_m2": 10.9, "resistivity_times_mean_free_path_along_worst_axis_1e-16_ohm_m2": 27.5}, "ground_state": {"method": "r²SCAN", "program": "dft", "energy_above_hull_meV_per_atom": 17, "magnetic_order": "none"}, "notes_on_the_results": {"notes": ["The plasma frequency is 5.64 eV in the ab plane and 3.99 along c, with a root mean square of 5.15. On their own k-mesh, these sums have 0.42 states per eV and atom at the Fermi level.", "The resistivity times λ is 10.9 × 10⁻¹⁶ Ω m² in the ab plane and 27.5 along c, with a harmonic mean of 13.7."]}, "run_times": {"this_property": ["r²SCAN single point with band energies (10 atoms, 256 k-points, bands at 50 k-points): 35 s on 4 vCPUs (AMD EPYC).", "r²SCAN single point with band energies, 6 runs (10 atoms, 256 k-points): from 18 s (bands at 105 k-points) to 55 s (bands at 320 k-points) on 16 vCPUs (AMD EPYC), summing to 3.5 min.", "BoltzTraP2, band interpolation and Boltzmann transport, 4 runs (10 atoms): from 6 s (7 bands, 50 irreducible k-points) to 13 s (8 bands, 654 irreducible k-points) on 4 vCPUs (AMD EPYC), summing to 39 s.", "Together these used 60 vCPU-minutes."]}}